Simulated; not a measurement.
{"material": "HfCo3B2", "space_group": "P6/mmm (191)", "method": "Plane-wave PAW DFT in our DFT code, on a perfect, fully ordered crystal, which may really be disordered, or stable only at another pressure or temperature. The main method, r²SCAN, relaxed it at 0 K within its space group, and searched its primitive cell for a lower electronic or magnetic state. Its Fermi surface is in r²SCAN, PBEsol, LAK (the meta-GGA of Lebeda, Aschebrock and Kümmel), HSE06 and r²SCAN with spin–orbit coupling, all from that structure and any moments, with no further search. Spin–orbit coupling is left out unless it's named. The interpolated bands were cut into sheets at a row of energies, for a thermal mean at 295 K, and Chambers's formula was summed over the electrons' semiclassical orbits on them, without magnetic breakdown. Except in any section on phonons, the scattering isn't calculated. Every state is assumed to have either the same mean free path λ or the same relaxation time, whose size then cancels from the weak-field Hall coefficient. In r²SCAN, PBEsol, LAK, HSE06 and r²SCAN with spin–orbit coupling the sheets are the program's coarser ones, since the run with the usual ones failed. The Hall tensors for assumed scattering in r²SCAN, PBEsol, LAK, HSE06 and r²SCAN with spin–orbit coupling, at 295 K, and any bands' parts of them, come instead from further runs, in which our own code summed the weak-field limit of Chambers's formula over the sheets' triangles, with no orbits. Those sheets were cut at the usual accuracy.", "definitions": "The Hall tensor R is that of E = (R B) × J, and is negative for electrons. Its mean is a third of its trace. The Hall density is 1/|eR|, from that mean, and counts the carriers only for a single round pocket. ρλ is the resistivity times an equal path, and its mean is that of the mean conductivity. The Hall mobility is the size of the mean R over the mean resistivity, so in an anisotropic metal it mixes directions. It's left out where the anisotropy is extreme, or puts it above the mobility for every choice of axes. The ballistic conductance is per area of the named plane. x lies along a, y in the plane of a and b, and z at right angles to both.", "tests": "Our tests, as shares of a Hall tensor's largest component (or of 0.5e-10 m³/C, if that is more), for assumed scattering: in the main method, finer meshes and sheets moved about 4,000 metals' tensors at 0 K by a median 0.3%, about one in 100 by over 10%, and the worst by 56%. Our own sum over the triangles stands in for the orbits where the usual sheets failed, where ρλ differs over tenfold between directions, or where the tensors at 0 and 295 K lie very far apart. In PBEsol, VASP with BoltzTraP2 repeated 131 cells of up to 8 atoms within a median 2.5% for equal paths and 5% for equal times, though a tenth were over about 20% off, and the worst 73%. The finer settings moved the mean transverse magnetoresistance at 100 T nm by a median 0.3% of itself and up to 20%, where it's over 0.001%. HSE06's k-mesh is twice as coarse as the others', and neither it nor the phonons' meshes were tested.", "lab_check": "Our Hall coefficients missed their lab check, which was fixed beforehand for equal paths. In 15 nonmagnetic compounds at room temperature, two of them silicides and none an aluminide, the main method's differed from the measured ones by a median 59%, with one sign wrong, and 5 of 14 elements' signs were wrong too. For equal times the compounds' differed by 57%, with no sign wrong. With the phonons' own scattering they differed by 39%, with no sign wrong, in the 14 that gave a value. Most of the measurements are of films or were read off figures, and three doubtful ones were left out. Other studies of three of our worst misses, which we looked for only afterwards, differ from those used by up to tenfold and lie nearer to ours, so these figures may overstate our errors up to twofold.", "doubts": ["Some of these results are doubtful; see the notes after them."], "with_the_phonons'_scattering": {"method": "The linearised Boltzmann equation was solved at 295 K, at each functional's own 0 K lattice and without spin–orbit coupling, with harmonic phonons and their couplings from density-functional perturbation theory. It leaves out thermal expansion, anharmonicity, defects and all other scattering. The mean free path is ρλ over the resistivity, averaged over three axes.", "no_result": {"r²SCAN": "Its harmonic phonons have imaginary modes, of up to 15i meV, beside which the scattering has no converged value."}}, "Hall_coefficient_at_295_K_for_assumed_scattering_1e-10_m3_C": {"r²SCAN": {"equal_mean_free_paths": {"field along a": 0.911, "field along c": 0.163, "mean": 0.661}, "equal_relaxation_times": {"field along a": 1.09, "field along c": -1.72, "mean": 0.154}}, "PBEsol": {"equal_mean_free_paths": {"field along a": 0.71, "field along c": -3.4, "mean": -0.659}, "equal_relaxation_times": {"field along a": 1.07, "field along c": -3.64, "mean": -0.496}}, "LAK": {"equal_mean_free_paths": {"field along a": 0.653, "field along c": 1.85, "mean": 1.05}, "equal_relaxation_times": {"field along a": 1.09, "field along c": -0.433, "mean": 0.582}}, "HSE06": {"equal_mean_free_paths": {"field along a": -0.008, "field along c": 2.51, "mean": 0.831}, "equal_relaxation_times": {"field along a": 0.236, "field along c": 0.982, "mean": 0.485}}, "r²SCAN with spin–orbit coupling": {"equal_mean_free_paths": {"field along a": 0.864, "field along c": 0.379, "mean": 0.702}, "equal_relaxation_times": {"field along a": 1.11, "field along c": -1.63, "mean": 0.197}}}, "its_mean_for_equal_paths": {"sign": "The methods disagree on its sign.", "range_across_methods_1e-10_m3_C": 1.71, "as_percent_of_their_mean_size": 220.0}, "from_that_mean": {"r²SCAN": {"sign": "as of holes", "Hall_density_1e22_per_cm3": 9.44, "Hall_density_per_atom": 0.946, "Hall_mobility_for_each_nm_of_path_cm2_V_s": 0.556}, "PBEsol": {"sign": "as of electrons", "Hall_density_1e22_per_cm3": 9.47, "Hall_density_per_atom": 0.949, "Hall_mobility_for_each_nm_of_path_cm2_V_s": 0.567}, "LAK": {"sign": "as of holes", "Hall_density_1e22_per_cm3": 5.93, "Hall_density_per_atom": 0.594, "Hall_mobility_for_each_nm_of_path_cm2_V_s": 0.883}, "HSE06": {"sign": "as of holes", "Hall_density_1e22_per_cm3": 7.51, "Hall_density_per_atom": 0.753, "Hall_mobility_for_each_nm_of_path_cm2_V_s": 0.657}, "r²SCAN with spin–orbit coupling": {"sign": "as of holes", "Hall_density_1e22_per_cm3": 8.89, "Hall_density_per_atom": 0.891, "Hall_mobility_for_each_nm_of_path_cm2_V_s": 0.587}}, "by_band_in_r²SCAN_for_equal_paths": {"about": "The bands near the Fermi level, upwards in energy, but for those with next to no part. Two that a screw axis sticks together on a face of the zone count as one.", "bands": [{"percent_of_the_conductivity": 4.7, "part_of_the_mean_Hall_coefficient_1e-10_m3_C": 1.56}, {"percent_of_the_conductivity": 45.9, "part_of_the_mean_Hall_coefficient_1e-10_m3_C": -0.26}, {"percent_of_the_conductivity": 37.3, "part_of_the_mean_Hall_coefficient_1e-10_m3_C": 0.4}, {"percent_of_the_conductivity": 12.1, "part_of_the_mean_Hall_coefficient_1e-10_m3_C": -1.04}]}, "magnetoresistance": {"about": "The rise of the resistivity in a field, in % and to no finer than 0.001, for equal paths. It depends only on the field times the path. A mean is over fields and currents along x, y and z. These values have no lab check.", "transverse_mean": {"r²SCAN": {"100 T nm": 2.1, "1000 T nm": 42.0}, "PBEsol": {"100 T nm": 2.1, "1000 T nm": 41.0}, "LAK": {"100 T nm": 2.1, "1000 T nm": 42.0}, "HSE06": {"100 T nm": 2.2, "1000 T nm": 42.0}, "r²SCAN with spin–orbit coupling": {"100 T nm": 1.9, "1000 T nm": 41.0}}, "longitudinal_mean": {"r²SCAN": {"100 T nm": 1.2, "1000 T nm": 19.0}, "PBEsol": {"100 T nm": 1.1, "1000 T nm": 17.0}, "LAK": {"100 T nm": 1.2, "1000 T nm": 20.0}, "HSE06": {"100 T nm": 1.3, "1000 T nm": 21.0}, "r²SCAN with spin–orbit coupling": {"100 T nm": 1.1, "1000 T nm": 19.0}}, "in_r²SCAN_at_100_T_nm": {"field along x": {"current along x": 1.6, "current along y": 3.6, "current along z": 1.9}, "field along y": {"current along x": 3.6, "current along y": 1.6, "current along z": 1.9}, "field along z": {"current along x": 0.85, "current along y": 0.85, "current along z": 0.33}}}, "Fermi_surface": {"r²SCAN": {"rho_lambda_1e-16_ohm_m2": {"along a": 23.4, "along c": 6.0, "mean": 11.9}, "mean_speed_1e5_m_s": 5.09, "ballistic_conductance_1e15_S_m2": {"(0001)": 0.937, "(10-10)": 0.379, "(11-20)": 0.378, "(10-11)": 0.826}}, "PBEsol": {"rho_lambda_1e-16_ohm_m2": {"along a": 23.2, "along c": 5.81, "mean": 11.6}, "mean_speed_1e5_m_s": 4.71, "ballistic_conductance_1e15_S_m2": {"(0001)": 0.966, "(10-10)": 0.39, "(11-20)": 0.388, "(10-11)": 0.849}}, "LAK": {"rho_lambda_1e-16_ohm_m2": {"along a": 23.9, "along c": 5.96, "mean": 11.9}, "mean_speed_1e5_m_s": 5.11, "ballistic_conductance_1e15_S_m2": {"(0001)": 0.942, "(10-10)": 0.367, "(11-20)": 0.367, "(10-11)": 0.827}}, "HSE06": {"rho_lambda_1e-16_ohm_m2": {"along a": 27.2, "along c": 6.11, "mean": 12.6}, "mean_speed_1e5_m_s": 6.76, "ballistic_conductance_1e15_S_m2": {"(0001)": 0.912, "(10-10)": 0.328, "(11-20)": 0.327, "(10-11)": 0.792}}, "r²SCAN with spin–orbit coupling": {"rho_lambda_1e-16_ohm_m2": {"along a": 23.6, "along c": 6.02, "mean": 12.0}, "mean_speed_1e5_m_s": 5.03, "ballistic_conductance_1e15_S_m2": {"(0001)": 0.934, "(10-10)": 0.377, "(11-20)": 0.377, "(10-11)": 0.821}}}, "at_0_K": {"Hall_coefficient_1e-10_m3_C": {"r²SCAN": {"equal_mean_free_paths": {"field along a": 0.94, "field along c": 1.85, "mean": 1.24}, "equal_relaxation_times": {"field along a": 1.15, "field along c": -1.44, "mean": 0.288}}}, "largest_change_of_a_component_with_finer_meshes_and_sheets_in_r²SCAN": {"equal_mean_free_paths": {"1e-10_m3_C": 0.015, "percent_of_the_largest_component": 0.8}, "equal_relaxation_times": {"1e-10_m3_C": 0.033, "percent_of_the_largest_component": 2.3}}}, "copper_calculated_likewise": {"Hall_coefficient_at_295_K_1e-10_m3_C": {"with_the_phonons'_scattering": {"r²SCAN": -0.399, "PBEsol": -0.389, "RPBE": -0.477}, "equal_mean_free_paths": {"r²SCAN": -0.357, "PBEsol": -0.358, "LAK": -0.35, "HSE06": -0.375}, "equal_relaxation_times": {"r²SCAN": -0.452, "PBEsol": -0.453, "LAK": -0.444, "HSE06": -0.472}}, "transverse_magnetoresistance_at_100_T_nm_percent": {"r²SCAN": 0.027, "PBEsol": 0.027, "LAK": 0.027, "HSE06": 0.028}}, "structure_in_r²SCAN": {"conventional_cell": {"lengths_A": [4.7886, 4.7886, 3.0281], "angles_deg": [90.0, 90.0, 120.0]}, "primitive_vectors_A": [[4.7886, 0.0, 0.0], [-2.3943, 4.1471, 0.0], [0.0, 0.0, 3.0281]], "fractional_sites": [["Hf", 0.0, 0.0, 0.0], ["Co", 0.5, 0.0, 0.5], ["Co", 0.0, 0.5, 0.5], ["Co", 0.5, 0.5, 0.5], ["B", 0.3333, 0.6667, 0.0], ["B", 0.6667, 0.3333, 0.0]]}, "notes_on_the_results": {"doubts": ["In HSE06 the program warned of a possible lower state, with a gap or unpaired spins, though true metals can get that warning too. None was searched for.", "Its lattice has imaginary harmonic phonons at 295 K in r²SCAN, of up to 15i meV. Whether the real crystal keeps this structure wasn't calculated. In r²SCAN the program warned that its phonons hadn't converged with their meshes.", "For a field along at least one axis, the Hall coefficient's sign depends on the scattering.", "In r²SCAN its bands' parts of the mean Hall coefficient for equal paths nearly cancel, so unequal scattering could change even its sign.", "In r²SCAN its ρλ differs 3.9-fold between directions, so a polycrystal's Hall coefficient can lie far from this mean.", "In r²SCAN and r²SCAN with spin–orbit coupling the Hall tensor's terms change sharply with energy, which our row of energies may not resolve, so at 295 K it may be 10% off or more."]}, "run_times": ["r²SCAN relaxation of the crystal, with a search for lower electronic states, in our DFT code (6 atoms): 85 s on 32 vCPUs (Intel Xeon).", "r²SCAN Fermi sheets at 295 K, with their orbits in a magnetic field, in our DFT code, in which at least one calculation stopped for want of memory: 46 s on 16 vCPUs (Intel Xeon).", "r²SCAN Fermi sheets at 295 K, with their orbits in a magnetic field, in our DFT code (6 atoms): 103 s on 16 vCPUs (Intel Xeon).", "r²SCAN Fermi sheets at 0 K, with their orbits in a magnetic field, in our DFT code, 2 runs (6 atoms): 46 to 49 s each on 16 vCPUs (AMD EPYC, Intel Xeon).", "PBEsol Fermi sheets at 295 K, with their orbits in a magnetic field, in our DFT code, in which at least one calculation stopped for want of memory: 71 s on 16 vCPUs (Intel Xeon).", "PBEsol Fermi sheets at 295 K, with their orbits in a magnetic field, in our DFT code (6 atoms): 42 s on 16 vCPUs (AMD EPYC).", "LAK Fermi sheets at 295 K, with their orbits in a magnetic field, in our DFT code, in which at least one calculation stopped for want of memory: 79 s on 16 vCPUs (Intel Xeon).", "LAK Fermi sheets at 295 K, with their orbits in a magnetic field, in our DFT code (6 atoms): 36 s on 16 vCPUs (AMD EPYC).", "HSE06 Fermi sheets at 295 K, with their orbits in a magnetic field, in our DFT code, in which at least one calculation stopped for want of memory: 37 s on 16 vCPUs (AMD EPYC).", "HSE06 Fermi sheets at 295 K, with their orbits in a magnetic field, in our DFT code (6 atoms): 51 s on 16 vCPUs (AMD EPYC).", "r²SCAN with spin–orbit coupling Fermi sheets at 295 K, with their orbits in a magnetic field, in our DFT code, in which at least one calculation stopped for want of memory: 114 s on 16 vCPUs (AMD EPYC).", "r²SCAN with spin–orbit coupling Fermi sheets at 295 K, with their orbits in a magnetic field, in our DFT code (6 atoms): 36 s on 16 vCPUs (AMD EPYC).", "r²SCAN phonons and their Hall coefficient, in our DFT code (6 atoms): 3,387 s on 32 vCPUs (AMD EPYC).", "r²SCAN Fermi sheets at 295 K, for the sum over their triangles, in our DFT code (6 atoms): 263 s on 16 vCPUs (AMD EPYC).", "PBEsol Fermi sheets at 295 K, for the sum over their triangles, in our DFT code (6 atoms): 754 s on 16 vCPUs (Intel Xeon).", "LAK Fermi sheets at 295 K, for the sum over their triangles, in our DFT code (6 atoms): 648 s on 16 vCPUs (Intel Xeon).", "HSE06 Fermi sheets at 295 K, for the sum over their triangles, in our DFT code (6 atoms): 461 s on 16 vCPUs (AMD EPYC).", "r²SCAN with spin–orbit coupling Fermi sheets at 295 K, for the sum over their triangles, in our DFT code (6 atoms): 1,008 s on 16 vCPUs (Intel Xeon)."]}